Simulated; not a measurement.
{"formula": "ZnMn4N3", "space_group": "P6_3/mmc", "property": "orbital make-up of the electronic states", "method": {"name": "r²SCAN, with Löwdin's projections of the states", "program": "our DFT code", "known_error": "In our tests on 61 crystals, our DFT code and VASP agreed within 0.05 eV on a centre and 1 point on a share nine times in ten, but another choice of orbitals often changes a share by 10 to 60% of itself, and typically moves a centre by 0.1 eV, or by 0.3 for an early metal's d and 0.7 for a metal's p."}, "notes": ["Our DFT code projects the states on free atoms' orbitals, made orthogonal by Löwdin's method, and our own script averages over energy, so counts and shares are approximate.", "A shell's centre is the mean energy of the middle 80% of its filled states, over all its element's atoms, and its marks are the means around their 10% and 90% points. Its count includes its share of the bonds, so a formally empty shell has one too.", "What a shell has below the lowest energy that is counted, as in the 2s bands of N, O and F, is left out, so its count can be short.", "In our tests against measurement (in arXiv:1505.05245 and arXiv:2007.11150), r²SCAN put the d states of Zn and Cd 1.6 to 3.2 eV too high.", "Energies are from the Fermi level, and states are counted down to −12 eV, or −17 for Zn 3d. A shell may have gaps between its marks, so its centre is a mean and needn't be a level. Weight in a distant band can pull a mark far out, and the centre too.", "Densities of states are of both spins, and are converged to about 5%, except beside narrow peaks and in dips. Those at the Fermi level are averaged over about 0.1 eV, so beside a steep edge they take in its tail.", "The rest of the states lies in shells that aren't named, such as most elements' outer s, or in no orbital, as between the atoms. Most metals' empty p shells aren't projected on, so their neighbours' counts and shares take in part of that weight.", "The remaining notes are on the crystal's structure and ground state.", "r²SCAN can give a metal moments that are too large, or that the real one lacks, and can choose the wrong order.", "r²SCAN's large moments on Mn made several metals' volumes over 5% too large in our tests."], "caution": "The crystal's structure or ground state is in some doubt; see the notes after the results.", "values": {"filled_shells": {"Zn 3d": {"electrons_per_atom": 10.0, "centre_eV": -7.46, "lower_mark_eV": -7.8, "upper_mark_eV": -7.1}, "Mn 3d": {"electrons_per_atom": 5.3, "centre_eV": -3.6, "lower_mark_eV": -6.4, "upper_mark_eV": -1.3}, "N 2p": {"electrons_per_atom": 4.4, "centre_eV": -5.36, "lower_mark_eV": -7.5, "upper_mark_eV": -2.0}}, "states_at_the_fermi_level_per_eV_per_atom": 0.3, "mean_states_per_eV_per_atom_in_ranges_from_the_fermi_level": {"−1.5 to 0 eV": 0.33, "−0.3 to 0 eV": 0.33, "0 to 0.3 eV": 0.39, "0 to 1.5 eV": 0.48}, "shares_at_the_fermi_level_percent": {"Mn 3d": 62, "N 2p": 20, "the rest": 17}, "states_at_the_fermi_level_per_eV_per_atom_of_its_element": {"Zn 3d": 0.009, "Mn 3d": 0.38, "N 2p": 0.17}}, "structure": {"cell": {"a": 2.929, "c": 22.832}, "sites": [["Zn", "2c", "1/3", "2/3", 0.25], ["Mn", "4e", 0, 0, 0.1566], ["Mn", "4f", "1/3", "2/3", 0.0531], ["N", "2a", 0, 0, 0], ["N", "4f", "1/3", "2/3", 0.6069]], "relaxed_in": "r²SCAN", "starting_structure": "a calculated one from the Open Quantum Materials Database"}, "ground_state": {"method": "r²SCAN", "program": "our DFT code", "energy_above_hull_meV_per_atom": 32, "magnetic_order": "antiferromagnetic"}, "notes_on_the_results": {"notes": ["Within 1.5 eV of the Fermi level the density of states, per eV and atom and averaged over about 0.1 eV, is highest (0.98) at the upper end of that range. Within 1.5 eV of the Fermi level it is lowest (0.24) at −1.00 eV.", "The remaining notes are on the crystal's structure and ground state.", "In its magnetic order, a distortion strains the crystal by up to 0.8% and shifts atoms by up to 0.07 Å, which is averaged out in the structure that is given."]}, "run_times": {"this_property": ["Our DFT code, r²SCAN single point with density of states (32 atoms, 252 k-points, 858-point k-mesh for the density of states, spin-polarised): 5.2 min on 16 vCPUs (Intel Xeon)."]}}